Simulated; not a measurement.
{"formula": "Cu2HgSnTe4", "space_group": "I-42m", "property": "effective masses", "method": {"name": "HSE06 with spin–orbit coupling and without phonons, as the bare bands' conductivity masses, averaged over each edge's carriers at 300 K", "program": "dft"}, "notes": ["Coordinates of k are in the reciprocal axes of the conventional cell.", "The remaining notes are on the crystal's structure and ground state.", "r²SCAN+rVV10 puts Cu's and Ag's filled d levels too high, so such a compound's gap is typically 0.6 to 1.1 eV too narrow, and can close."], "caution": "Some of these results are doubtful; see the notes after them.", "values": {"electron_mass_mₑ": 0.17, "electron_density_of_states_mass_mₑ": 0.27, "effective_density_of_conduction_states_at_300_K_per_cm3": 3.5e+18, "hole_mass_mₑ": 0.38, "hole_density_of_states_mass_mₑ": 0.28, "effective_density_of_valence_states_at_300_K_per_cm3": 3.6e+18}, "structure": {"cell": {"a": 6.222, "c": 12.291}, "sites": [["Cu", "4d", 0, 0.5, 0.25], ["Hg", "2a", 0, 0, 0], ["Sn", "2b", 0, 0, 0.5], ["Te", "8i", 0.2476, 0.2476, 0.3574]], "relaxed_in": "r²SCAN+rVV10", "starting_structure": "a calculated one from the Materials Project"}, "ground_state": {"method": "r²SCAN+rVV10", "program": "dft", "energy_above_hull_meV_per_atom": 2, "magnetic_order": "none"}, "notes_on_the_results": {"notes": ["Electrons at 300 K, from the DFT code's levels in HSE06, with spin–orbit coupling. The sums are on a k-mesh of 296,208 points, which is filled where there are carriers. HSE06's levels were found at 567 distinct points, and give a gap of 0.15 eV. The electrons lie in two valleys at the zone-boundary point k = (0.5, 0.5, 0). Another minimum is 0.02 eV further from the gap, in one valley at Γ.", "Over all their valleys, the conductivity mass is 0.17 mₑ in the ab plane and 0.17 along c, with a harmonic mean of 0.17. The density-of-states mass is 0.27 mₑ, and so the complexity factor is 2.0, which is that mass over the conductivity mass's harmonic mean in all three directions, both unrounded, to the power 3/2. Among the calculated states within 0.1 eV of the edge and the valleys within 0.2 eV, the next band lies at least 1.66 eV higher at the same wavevector.", "HSE06 can misplace one valley against another by 0.1 eV. The assured values, the least that are left with any one moved that far, though none beyond 0.2 eV is moved towards the edge, are 0.056 mₑ for the density-of-states mass and 0.7 for the complexity factor. With such a move either way, of the farther valleys too, or with none, the conductivity mass is estimated at 0.065 to 0.18 mₑ in whichever direction is then lightest, and 0.076 to 0.19 in the heaviest.", "The edge itself lies off its valley's centre, 0.01 eV nearer the gap, where the first two levels part. The distance to the next band is taken from their mean.", "The least direct gap is only 0.17 eV. Light masses often go nearly as that gap, and then share HSE06's error in it. Their mean at 300 K can be well above the mass at the edge itself.", "Holes at 300 K, from the DFT code's levels in HSE06, with spin–orbit coupling. The sums are on a k-mesh of 28,800 points, which is filled where there are carriers. HSE06's levels were found at 129 distinct points, and give a gap of 0.16 eV. The holes lie in one valley at Γ.", "Over all their valleys, the conductivity mass is 0.38 mₑ in the ab plane and 0.38 along c, with a harmonic mean of 0.38. The density-of-states mass is 0.28 mₑ, and so the complexity factor is 0.6, which is that mass over the conductivity mass's harmonic mean in all three directions, both unrounded, to the power 3/2. Among the calculated states within 0.1 eV of the edge, the next band lies at least 0.06 eV lower at the same wavevector.", "These values aren't quite converged: between two k-meshes the masses differ by up to 12%, and the complexity factors by up to 12%."], "on_the_method": {"known_error": "We have no test on so narrow a gap, and in our tests on 15 crystals without moments and with gaps over 1 eV, HSE06's electron masses were typically 10% from the measured ones, while holes' are less sure."}}, "run_times": {"this_property": ["HSE06 single point with band energies, 2 runs (8 atoms, 75 k-points): 44 s (bands at 1 k-point) and 54 s (bands at 3 k-points) on 16 vCPUs (AMD EPYC).", "HSE06 single point (8 atoms, 75 k-points): 41 s on 16 vCPUs (Intel Xeon).", "r²SCAN single point with band energies, 2 runs (8 atoms, 32 k-points, bands at 35 k-points): 15 to 17 s each on 4 vCPUs (AMD EPYC).", "HSE06+SOC single point with band energies, 87 runs (8 atoms, 32 k-points): from 93 s (bands at 1 k-point) to 16 min (bands at 10 k-points) on 32 vCPUs, summing to 12 h.", "Together these used 377 vCPU-hours."]}}